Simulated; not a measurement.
{"material": "amorphous SiO₂/largely crystalline HfO₂ with an oxide layer of 75% Lu and 25% P", "family": "dipole layers between amorphous silica and largely crystalline hafnia", "design": {"dopant": "Lu", "codopant": "P", "share": 25}, "added_cations_1e14_per_cm2": {"Lu": 5.44, "P": 1.81}, "method": "Learned potentials made this structure. NEP89 quenched the two films, and PET-MAD relaxed them, and then, with every mass set to 25 u, melted the middle of the stack at 5000 K, held it at 3200 K for 4.5 ps, cooled it to 1400 K in 9 ps and then to 100 K, and relaxed it. r²SCAN at 500 eV (PAW, Γ point, dipole correction) then relaxed it for up to 12 steps, towards 0.12 eV/Å. Atoms tagged 0 stayed where the potentials put them, and those tagged 2 moved as one body. The undoped stacks' and crystalline oxides' values were calculated beforehand in the DFT code, with the same PAW files. A threshold shift is the vacuum step of a blank, which is the same stack with a layer of HfO₂, less this stack's. In trials with P alone, no chain of bonds joined the silica to the hafnia in 3 of 16 cells. The shift of such a cell is that of two separate faces with the oxide between them, and not of a bonded gate stack.", "check_against_measurements": "This method missed its check: for six elements, differences between mean shifts were 0.32 V off, where 0.25 was allowed and predicting no change gives 0.44. That supports a large change's direction, and not its size. The other quantities are unchecked. No measured shift was compared for Lu. No measured shift was compared for P.", "limits": "There is no silicon channel, gate metal or fixed charge, and the layer was put at the interface by hand. The potentials have no explicit long-range electrostatics. PET-MAD's energies favour large dipoles more than r²SCAN's do, so it probably exaggerates differences between layers. The slab's free faces can set its gap. The melt's height is fixed by an assumed volume for each oxide, which the added thickness mostly repeats.", "note": "This is one small glass. Its step scatters from glass to glass by 0.6 to 1.2 V, depending on the layer, so only the mean of many is a prediction. A state's shares are as the DFT code divides it among the atoms, and another division would give other shares.", "zero_of_the_shifts": "The blank only adds HfO₂ to HfO₂, which should shift nothing, yet its vacuum step lies 0.26 ± 0.05 V from that of the stack with no layer, for an unknown cause. So the zero of these shifts is unsure by about that much, and those from the blank were mostly more negative than the measured ones.", "threshold_shift_of_all_cells_V": {"mean": -0.301, "standard_error": 0.088, "cells": 125, "mean_from_the_stack_with_no_layer": -0.046}, "r2SCAN": {"vacuum_step_hafnia_less_silica_eV": -1.293, "slab_gap_eV": 4.068, "highest_filled_state_shares": {"O": 0.88, "Si": 0.0, "Hf": 0.0, "P": 0.0, "Lu": 0.12}, "lowest_empty_state_shares": {"O": 0.4, "Si": 0.0, "Hf": 0.6, "P": 0.0, "Lu": 0.0}, "threshold_shift_V": -1.093, "largest_force_left_eV_per_angstrom": 0.117, "dopants": {"Lu": {"effective_coordination_number": 4.62, "oxygen_bond_angstrom": 2.177, "share_of_its_oxygens_on_Si": 0.61, "share_of_its_oxygens_on_Hf": 0.3}, "P": {"effective_coordination_number": 3.9, "oxygen_bond_angstrom": 1.543, "share_of_its_oxygens_on_Si": 0.0, "share_of_its_oxygens_on_Hf": 0.75}}, "Si_O_Si_bridges": 42, "oxygens_on_one_Si": 12, "O_O_bonds": 0}, "structure_from_the_learned_potentials": {"cell_angstrom": [10.5, 10.5, 30.0], "elements": "O Si Si Si O O O Si O O O Si Si O Si O Si Si Si O Si O O Si O O O Si Si O O O O O Si O O Si O O Si O O O O Si O O Si O O O O Si O Si O O O Si Si O O Si O O O O O O O O Hf O O Hf O O O O Hf O O Hf Hf O Hf O O O Hf O Hf O O O O O Hf O Hf O O O Hf O O Hf O O Hf Hf O O Hf O O O O Hf Hf O O O O Hf O Hf O O Hf O O O Hf O O O Hf O Hf O O Hf P O O O Lu O P O O O O Lu O Lu O O Lu Lu O O O Lu", "tags": "1110001111100100011011100101100111000101100000110010101100000111001000012121221112122112221111122121211122121111212222112211112222121122222211211111111111111111111111", "positions_angstrom": [[4.363, 0.312, 11.173], [3.821, 4.085, 11.73], [6.722, 6.935, 9.445], [1.159, 3.825, 6.285], [6.919, 7.622, 6.301], [6.469, 1.469, 6.522], [10.014, 4.439, 10.338], [8.354, 4.357, 10.698], [0.352, 2.696, 13.661], [9.754, 1.519, 15.99], [5.825, 0.604, 13.358], [8.874, 3.632, 6.61], [10.361, 4.846, 8.786], [4.57, 2.769, 12.368], [3.841, 4.795, 6.089], [1.033, 4.197, 7.872], [7.846, 0.888, 7.2], [8.31, 1.226, 10.248], [3.383, 9.713, 10.517], [4.77, 3.497, 5.69], [4.769, 7.253, 11.86], [9.909, 0.899, 10.329], [9.151, 4.006, 14.89], [8.081, 8.376, 7.185], [1.217, 0.791, 8.522], [7.589, 5.585, 9.949], [1.856, 8.238, 7.703], [7.43, 0.784, 13.209], [0.571, 10.446, 9.725], [8.982, 2.022, 6.904], [10.392, 9.069, 9.154], [4.38, 5.584, 12.101], [7.688, 0.576, 11.577], [3.638, 8.198, 11.094], [2.26, 1.358, 7.419], [3.602, 4.779, 7.688], [3.718, 9.927, 8.912], [7.874, 3.926, 13.847], [2.317, 4.683, 5.496], [7.965, 2.85, 10.289], [4.495, 1.081, 12.6], [7.567, 8.204, 8.744], [1.594, 2.268, 6.27], [10.159, 4.002, 5.659], [4.715, 6.122, 5.767], [6.066, 3.047, 6.573], [2.298, 3.971, 12.259], [5.067, 7.584, 13.366], [0.318, 7.854, 8.178], [0.245, 6.421, 8.952], [8.876, 7.689, 18.439], [8.157, 9.908, 6.643], [7.678, 2.376, 13.5], [4.162, 3.597, 8.63], [8.504, 4.538, 12.333], [3.47, 6.651, 17.165], [7.372, 3.883, 6.049], [3.384, 2.216, 8.231], [7.768, 0.681, 8.785], [3.17, 9.232, 7.536], [5.41, 7.195, 6.777], [3.976, 3.988, 10.139], [6.02, 7.372, 10.812], [10.281, 2.809, 15.22], [5.585, 6.609, 8.292], [2.811, 0.039, 6.643], [1.788, 10.057, 10.728], [9.612, 7.793, 7.057], [8.996, 4.578, 7.933], [4.389, 8.449, 6.845], [5.712, 3.369, 8.145], [8.249, 10.356, 14.208], [4.146, 0.142, 24.075], [3.334, 1.264, 16.382], [5.618, 0.143, 22.69], [2.96, 0.199, 20.398], [2.853, 8.899, 24.447], [8.138, 7.141, 22.496], [6.363, 7.24, 19.107], [4.201, 8.983, 20.48], [0.341, 1.82, 19.191], [8.141, 3.642, 22.497], [9.465, 8.883, 20.494], [4.146, 3.642, 24.078], [6.73, 5.395, 22.981], [5.664, 1.647, 17.11], [0.571, 5.193, 18.93], [5.613, 7.143, 22.688], [0.047, 1.892, 24.498], [0.046, 8.894, 24.5], [5.76, 1.936, 19.244], [9.478, 5.572, 20.222], [8.437, 3.704, 20.361], [7.019, 1.884, 20.866], [1.751, 5.303, 20.76], [2.892, 0.143, 22.489], [5.294, 8.891, 24.503], [1.72, 8.977, 20.834], [9.398, 3.642, 24.078], [2.205, 5.613, 17.45], [1.479, 5.397, 22.976], [9.814, 3.539, 18.793], [9.495, 1.834, 20.647], [5.031, 9.675, 16.848], [1.483, 1.894, 22.974], [0.362, 7.146, 22.685], [8.532, 7.618, 15.988], [6.733, 1.892, 22.983], [4.256, 1.923, 20.666], [1.184, 3.263, 15.947], [5.475, 8.993, 18.972], [8.109, 7.218, 20.362], [5.618, 3.643, 22.691], [7.004, 5.358, 20.771], [1.482, 8.895, 22.973], [0.367, 0.144, 22.684], [0.044, 5.394, 24.5], [5.291, 5.394, 24.504], [1.164, 7.191, 19.147], [3.192, 3.702, 20.376], [9.396, 7.143, 24.077], [8.144, 0.136, 22.497], [4.215, 5.569, 20.149], [10.046, 5.946, 17.168], [4.49, 3.556, 18.701], [8.287, 0.09, 20.372], [2.89, 3.645, 22.493], [9.4, 0.14, 24.077], [8.104, 5.395, 24.451], [8.107, 1.895, 24.452], [0.292, 9.013, 18.884], [2.85, 5.399, 24.447], [4.19, 0.46, 18.653], [7.021, 3.541, 18.927], [6.731, 8.893, 22.981], [2.886, 7.152, 22.491], [0.365, 3.645, 22.685], [2.854, 1.896, 24.446], [4.143, 7.145, 24.076], [5.294, 1.892, 24.503], [2.863, 7.227, 20.328], [1.681, 1.879, 20.834], [8.104, 8.892, 24.454], [5.88, 5.251, 18.832], [4.531, 0.606, 17.049], [3.684, 4.121, 14.962], [3.121, 7.194, 15.706], [1.832, 3.428, 18.842], [3.12, 3.584, 16.917], [4.804, 5.701, 17.042], [8.664, 6.722, 17.195], [6.943, 8.929, 20.857], [0.302, 8.88, 16.806], [6.664, 4.825, 14.259], [3.709, 7.69, 18.393], [0.92, 6.991, 15.747], [6.77, 0.093, 18.983], [9.077, 10.059, 16.117], [7.574, 5.719, 17.503], [3.19, 0.827, 13.456], [4.9, 5.861, 14.617], [2.467, 2.619, 14.078], [9.5, 0.224, 18.598], [0.582, 6.193, 13.923], [1.562, 0.147, 18.895], [0.299, 4.648, 12.705]]}, "structure_after_r2SCAN": {"cell_angstrom": [10.5, 10.5, 30.0], "elements": "O Si Si Si O O O Si O O O Si Si O Si O Si Si Si O Si O O Si O O O Si Si O O O O O Si O O Si O O Si O O O O Si O O Si O O O O Si O Si O O O Si Si O O Si O O O O O O O O Hf O O Hf O O O O Hf O O Hf Hf O Hf O O O Hf O Hf O O O O O Hf O Hf O O O Hf O O Hf O O Hf Hf O O Hf O O O O Hf Hf O O O O Hf O Hf O O Hf O O O Hf O O O Hf O Hf O O Hf P O O O Lu O P O O O O Lu O Lu O O Lu Lu O O O Lu", "tags": "1110001111100100011011100101100111000101100000110010101100000111001000012121221112122112221111122121211122121111212222112211112222121122222211211111111111111111111111", "positions_angstrom": [[4.241, 0.509, 11.123], [3.67, 4.289, 11.686], [6.703, 6.97, 9.425], [1.159, 3.825, 6.285], [6.919, 7.622, 6.301], [6.469, 1.469, 6.522], [9.976, 4.473, 10.328], [8.307, 4.413, 10.611], [0.209, 2.97, 13.622], [9.488, 2.05, 16.003], [5.645, 0.844, 13.318], [8.874, 3.632, 6.61], [10.361, 4.846, 8.786], [4.327, 2.971, 12.426], [3.841, 4.795, 6.089], [1.033, 4.197, 7.872], [7.846, 0.888, 7.2], [8.271, 1.276, 10.221], [3.332, 9.829, 10.502], [4.77, 3.497, 5.69], [4.74, 7.4, 11.791], [9.859, 0.906, 10.333], [8.965, 4.39, 14.699], [8.081, 8.376, 7.185], [1.217, 0.791, 8.522], [7.55, 5.618, 9.854], [1.856, 8.238, 7.703], [7.237, 1.052, 13.106], [0.529, 10.467, 9.717], [8.982, 2.022, 6.904], [10.392, 9.069, 9.154], [4.281, 5.775, 12.022], [7.535, 0.705, 11.521], [3.604, 8.328, 11.068], [2.26, 1.358, 7.419], [3.602, 4.779, 7.688], [3.718, 9.927, 8.912], [7.691, 4.194, 13.683], [2.317, 4.683, 5.496], [7.953, 2.901, 10.219], [4.298, 1.272, 12.559], [7.567, 8.204, 8.744], [1.594, 2.268, 6.27], [10.159, 4.002, 5.659], [4.715, 6.122, 5.767], [6.066, 3.047, 6.573], [2.12, 4.245, 12.116], [5.062, 7.819, 13.268], [0.318, 7.854, 8.178], [0.245, 6.421, 8.952], [8.494, 8.443, 18.148], [8.157, 9.908, 6.643], [7.476, 2.651, 13.335], [4.162, 3.597, 8.63], [8.367, 4.749, 12.211], [3.115, 7.383, 16.88], [7.372, 3.883, 6.049], [3.384, 2.216, 8.231], [7.768, 0.681, 8.785], [3.17, 9.232, 7.536], [5.41, 7.195, 6.777], [3.983, 4.043, 10.128], [6.009, 7.446, 10.776], [10.08, 3.237, 15.131], [5.585, 6.609, 8.292], [2.811, 0.039, 6.643], [1.736, 10.11, 10.731], [9.612, 7.793, 7.057], [8.996, 4.578, 7.933], [4.389, 8.449, 6.845], [5.712, 3.369, 8.145], [8.112, 10.715, 14.12], [3.705, 0.896, 23.799], [2.967, 1.888, 16.07], [5.177, 0.898, 22.414], [2.544, 0.955, 20.124], [2.412, 9.654, 24.171], [7.697, 7.896, 22.22], [5.984, 7.979, 18.833], [3.776, 9.732, 20.216], [-0.08, 2.546, 18.871], [7.7, 4.397, 22.221], [9.046, 9.589, 20.271], [3.705, 4.397, 23.802], [6.289, 6.15, 22.706], [5.237, 2.412, 16.844], [0.198, 5.915, 18.662], [5.172, 7.898, 22.412], [-0.394, 2.647, 24.222], [-0.395, 9.648, 24.224], [5.359, 2.674, 18.988], [9.068, 6.322, 19.934], [8.043, 4.443, 20.087], [6.599, 2.627, 20.603], [1.34, 6.033, 20.507], [2.451, 0.898, 22.213], [4.853, 9.646, 24.227], [1.291, 9.73, 20.548], [8.957, 4.397, 23.802], [1.856, 6.332, 17.18], [1.038, 6.152, 22.7], [9.423, 4.286, 18.533], [9.074, 2.573, 20.341], [4.728, 10.396, 16.601], [1.042, 2.649, 22.699], [-0.079, 7.9, 22.409], [8.179, 8.253, 15.701], [6.292, 2.647, 22.707], [3.838, 2.645, 20.401], [0.905, 3.806, 15.871], [5.089, 9.723, 18.74], [7.726, 7.96, 20.089], [5.177, 4.398, 22.415], [6.59, 6.097, 20.502], [1.041, 9.65, 22.697], [-0.074, 0.899, 22.408], [-0.397, 6.149, 24.224], [4.85, 6.148, 24.228], [0.8, 7.897, 18.908], [2.778, 4.442, 20.135], [8.955, 7.898, 23.802], [7.703, 0.891, 22.221], [3.81, 6.32, 19.914], [9.695, 6.654, 16.914], [4.119, 4.313, 18.503], [7.88, 0.819, 20.111], [2.449, 4.4, 22.218], [8.96, 0.895, 23.801], [7.663, 6.15, 24.175], [7.666, 2.65, 24.176], [-0.051, 9.722, 18.698], [2.409, 6.153, 24.171], [3.791, 1.189, 18.369], [6.634, 4.266, 18.662], [6.29, 9.648, 22.705], [2.445, 7.907, 22.216], [-0.076, 4.4, 22.409], [2.413, 2.65, 24.17], [3.702, 7.899, 23.8], [4.853, 2.647, 24.228], [2.487, 7.96, 20.064], [1.244, 2.619, 20.557], [7.663, 9.647, 24.178], [5.504, 5.985, 18.607], [4.176, 1.302, 16.786], [3.414, 4.57, 14.764], [2.76, 7.927, 15.436], [1.447, 4.162, 18.603], [2.78, 4.299, 16.728], [4.435, 6.39, 16.793], [8.316, 7.416, 16.944], [6.506, 9.676, 20.575], [-0.001, 9.522, 16.637], [6.459, 5.054, 14.113], [3.36, 8.402, 18.127], [0.611, 7.668, 15.443], [6.382, 0.839, 18.708], [8.731, 10.579, 16.08], [7.218, 6.428, 17.279], [2.968, 0.998, 13.364], [4.78, 6.17, 14.523], [2.33, 2.837, 14.032], [9.11, 0.878, 18.397], [0.39, 6.634, 13.716], [1.176, 0.895, 18.615], [0.159, 4.966, 12.658]]}, "run_times": ["melt and quench of 2 cells with the learned potential PET-MAD, 64 runs (166 atoms): 4,031 to 7,036 s each on 4 vCPUs (AMD EPYC).", "r²SCAN relaxation, 126 runs (166 atoms): 109 to 1,159 s each on 16 vCPUs (AMD EPYC, Intel Xeon).", "HSE06 single point, 4 runs (166 atoms): 487 to 1,197 s each on 16 vCPUs (AMD EPYC, Intel Xeon)."]}